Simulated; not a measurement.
{"formula": "Cs2LiLaCl6", "space_group": "Fm-3m", "property": "relaxed structure and formation energy", "method": {"name": "r²SCAN+rVV10", "program": "dft"}, "notes": ["A learned potential took the relaxation's first steps, and DFT finished it. No distortion of lower symmetry was looked for, except any that an order of spins or orbitals brings, so the crystal may be unstable against one.", "The hull is built from a list of measured and predicted phases of these elements, in the same method. Most of those were relaxed by a learned potential and then loosely by DFT, which in a few left the potential's cell as it was.", "The formation energy is relative to bcc Cs, bcc Li, double hcp La and Cl₂ molecules.", "Our list of phases has no other structure of this formula, so none was compared.", "The relaxed crystal is itself among the listed phases, one from the Materials Project.", "The gap of a halide in r²SCAN+rVV10 is typically 25 to 35% too narrow, by our tests."], "values": {"formation_energy_eV_per_atom": -2.528, "energy_above_hull_meV_per_atom": 14, "cohesive_energy_eV_per_atom": 4.06, "band_gap_eV": 5.23, "gap_is_direct": true, "least_direct_gap_eV": 5.23, "density_g_per_cm3": 3.47, "volume_Å3_per_atom": 29.92, "magnetic_order": "none", "dimensions_of_bonding": 3, "is_polar": false, "nearest_neighbours_Å": {"Li–Cl": 2.55, "La–Cl": 2.76, "Cs–Cl": 3.76}, "neighbours": {"Cs": "12 Cl at 3.76 Å [CsCl₁₂ cuboctahedron]", "Li": "6 Cl at 2.55 Å [LiCl₆ octahedron]", "La": "6 Cl at 2.76 Å [LaCl₆ octahedron]", "Cl": "1 Li at 2.55 Å, 1 La at 2.76 Å and 4 Cs at 3.76 Å"}, "lowest_mixture_of_other_formulas": [{"formula": "Cs2LaCl5", "space_group": "Pnma", "share_of_atoms": 0.8, "formation_energy_eV_per_atom": -2.646, "structure_is_from": "the Materials Project"}, {"formula": "LiCl", "space_group": "Fm-3m", "share_of_atoms": 0.2, "formation_energy_eV_per_atom": -2.126, "structure_is_from": "the Materials Project"}], "energy_above_that_mixture_meV_per_atom": 14}, "measured": ["Measured on Cs2LiLaCl6 (elpasolite, Fm-3m): density 3.3 g/cm³ (single crystal, Ce-doped)."], "structure": {"cell": {"a": 10.617}, "sites": [["Cs", "8c", 0.25, 0.25, 0.25], ["Li", "4a", 0, 0, 0], ["La", "4b", 0.5, 0.5, 0.5], ["Cl", "24e", 0.2401, 0, 0]], "relaxed_in": "r²SCAN+rVV10", "before_relaxation": {"source": "a calculated one from the Materials Project", "space_group": "Fm-3m", "cell": {"a": 10.855}, "sites": [["Cs", "8c", 0.25, 0.25, 0.25], ["Li", "4a", 0, 0, 0], ["La", "4b", 0.5, 0.5, 0.5], ["Cl", "24e", 0.2438, 0, 0]]}}, "notes_on_the_results": {"notes": ["Through its 6 Cl, Li shares corners with 6 La. Through its 6 Cl, La shares corners with 6 Li. That count leaves out Cs.", "No moments survive from a start with parallel spins.", "The band gap is direct, at Γ."], "on_the_method": {"known_error": "On compounds with a large volume per atom in our tests, it missed measured formation enthalpies by 0.06 eV per atom and volumes by 1.7% on average. Its competing phases and elements may have used any of our builds. Put on one zero, their energies agreed within 0.13 meV per atom in nine of ten, but about one magnetic run in fifty ended in another state."}}, "run_times": {"relaxation_and_ground_state": ["The learned potential PET-MAD, first guess at the structure, which DFT may not use (10 atoms): 17 s on 4 vCPUs (AMD EPYC).", "r²SCAN+rVV10 single point, 2 runs (10 atoms): 10 s (3×3×3 k-mesh, spin-polarised) and 10 s (5×5×5 k-mesh) on 4 vCPUs (Intel Xeon).", "r²SCAN+rVV10 relaxation (10 atoms, 3×3×3 k-mesh, 5 steps): 13 s on 4 vCPUs (Intel Xeon).", "r²SCAN+rVV10 single point with band energies, 2 runs (10 atoms, 3×3×3 k-mesh): 8 s (bands at 2 k-points) and 13 s (bands at 20 k-points) on 4 vCPUs (Intel Xeon).", "Together these used 4.7 vCPU-minutes."]}}